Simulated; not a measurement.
{"formula": "Sr2MgIr3Sn4", "space_group": "P-4m2", "property": "Mössbauer parameters", "of": {"nucleus": "119Sn"}, "method": {"name": "r²SCAN", "program": "dft", "known_error": "In our tests its isomer shifts missed 27 measured ones by 0.12 mm/s on average, and its splittings were typically a quarter off, and too large for tin(II)."}, "notes": ["The parameters are for atoms at rest. Velocities are for the γ ray of 23.87 keV. The splitting has the sign of eQVzz, for the excited level's tabulated quadrupole moment Q of −132 mb (Stone, IAEA, INDC(NDS)-0833, 2021). A site's number counts its element's sites in the structure's order.", "The isomer shift is against CaSnO₃ or SnO₂, from the density at the nucleus by a straight line that is fitted to the measured shifts of 27 sites. How well it ranks similar crystals hasn't been tested.", "Spin–orbit coupling is left out, which can move the gradients at and beside Ir and Sn. In our tests it moved some heavy elements' by next to nothing, and Bi's in Bi₂Se₃ by over half."], "structure": {"cell": {"a": 4.522, "c": 11.32}, "sites": [["Sr", "2g", 0, 0.5, 0.257], ["Mg", "1a", 0, 0, 0], ["Ir", "1b", 0.5, 0.5, 0], ["Ir", "2g", 0, 0.5, 0.6258], ["Sn", "1c", 0.5, 0.5, 0.5], ["Sn", "1d", 0, 0, 0.5], ["Sn", "2g", 0, 0.5, 0.8591]], "relaxed_in": "r²SCAN", "starting_structure": "a calculated one from the Alexandria database"}, "values": {"sites": {"Sn1": {"isomer_shift_mm_per_s": 1.63, "quadrupole_splitting_mm_per_s": 0.6, "Vzz_1e21_V_per_m2": -7.26, "asymmetry": 0, "Vzz_axis": "along c"}, "Sn2": {"isomer_shift_mm_per_s": 1.59, "quadrupole_splitting_mm_per_s": 0.59, "Vzz_1e21_V_per_m2": -7.06, "asymmetry": 0, "Vzz_axis": "along c"}, "Sn3": {"isomer_shift_mm_per_s": 1.73, "quadrupole_splitting_mm_per_s": 0.36, "Vzz_1e21_V_per_m2": -4.37, "asymmetry": 0.08, "Vzz_axis": "along c (towards a neighbouring Ir)"}}, "mean_isomer_shift_mm_per_s": 1.67}, "ground_state": {"method": "r²SCAN", "program": "dft", "energy_above_hull_meV_per_atom": 89, "magnetic_order": "none"}, "notes_on_the_results": {"notes": ["By Löwdin's projections, Sn1's valence shell holds 1.32 s and 2.63 p electrons, of which the p orbital along the axis of Vzz holds 0.97 electrons, and the two across it 0.83 each on average; Sn2's valence shell holds 1.31 s and 2.63 p electrons, of which the p orbital along the axis of Vzz holds 0.97 electrons, and the two across it 0.83 each on average; Sn3's valence shell holds 1.42 s and 3.17 p electrons, of which the p orbital along the axis of Vzz holds 1.03 electrons, and the two across it 1.07 each on average. These counts move charge from anions to cations, so they compare only between sites with like neighbours, and to about 0.03 electron. In our tests an imbalance of under 0.2 electron followed the gradient poorly. In a few test crystals an s electron was worth about +3.6 mm/s of shift, and a p electron −0.4."]}, "run_times": {"this_property": ["r²SCAN single point with electric field gradients (10 atoms, 1,620 k-points): 22 s on 16 vCPUs (AMD EPYC).", "r²SCAN single point with electric field gradients (10 atoms, 784 k-points): 87 s on 4 vCPUs (Intel Xeon).", "r²SCAN single point (10 atoms, 384 k-points): 67 s on 4 vCPUs (Intel Xeon).", "Together these used 16 vCPU-minutes."]}}